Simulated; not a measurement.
{"formula": "Sc0.75V0.25N", "space_group": "Fm-3m", "property": "random alloy", "of": {"alloy": "Sc1-xVxN", "x": 0.25}, "method": {"name": "r²SCAN on a special quasirandom cell of 64 atoms, at 0 K and without the entropy of mixing", "program": "The DFT code, and icet 4.0 for the arrangement", "known_error": "We have no test on such alloys, and in our tests on six alloys of two metals, the mixing energy missed the measured or fitted one by 17 meV per atom on average, and by 48 in Cu–Au."}, "notes": ["The cell's spins were started in the antiferromagnetic order that was found for VN. No other start was tried, so a lower state may exist, and a real alloy's spins may be disordered. The mixing energy is taken from each end member's own lowest state, which for ScN has no moments.", "In our tests on metals, r²SCAN made strong magnets' moments 14% too large on average, and gave moments to many that have no magnetic order, which can also shift a mixing energy.", "Without a U, r²SCAN's gap in a compound with moments on an open d shell can be several times too narrow, or missing.", "The distances are means over each shared site's 6 nearest atoms.", "The formation energy is relative to hcp Sc (ferromagnetic in r²SCAN, unlike the real metal; the moments lower it by about 40 meV per atom), bcc V and N₂ molecules.", "Our list of phases has no other structure of this formula, so none was compared."], "caution": "Some of these results are doubtful; see the notes after them.", "structure": {"cell": {"a": 4.41}, "sites": [[{"Sc": 0.75, "V": 0.25}, "4a", 0, 0, 0], ["N", "4b", 0.5, 0.5, 0.5]], "relaxed_in": "r²SCAN", "starting_structure": "one between the relaxed ScN and VN, both begun in the structure of ScN, which is a measured one from the Crystallography Open Database"}, "values": {"mixing_energy_meV_per_atom": 17.4, "interaction_parameter_eV_per_shared_site": 0.185, "formation_energy_eV_per_atom": -1.923, "net_spin_moment_μB_per_atom": 0.0, "mean_sizes_of_spin_moments_in_atomic_spheres_μB": {"V": 1.23}, "density_g_per_cm3": 4.68, "volume_Å3_per_atom": 10.72, "volume_above_vegards_law_percent": 0.0, "mean_nearest_neighbour_distances_Å": {"Sc–N": 2.22, "V–N": 2.17}}, "ground_state": {"method": "r²SCAN", "program": "dft", "energy_above_hull_meV_per_atom": 50}, "notes_on_the_results": {"notes": ["The cell has no gap in r²SCAN, so HSE06 wasn't run.", "By a learned potential, VN would distort in this structure and gain 23 meV per atom. Its energy and volume leave that out, while the alloy's cell was free to distort, so the mixing energy may be too low, and the departure from Vegard's law may be the distortion's.", "Among measured and predicted phases the hull is of ScN (Fm-3m) and VN (P-6m2), and lies 33 meV per atom below the end members in this structure, from which the mixing energy is taken.", "The mixing energy takes the end members on the cell's own k-points, and would be 17.3 meV per atom with them on their usual meshes. In our tests on small cells of metals, the k-points left errors of up to 4 meV per atom in the mixing energy.", "The structure is the supercell's average, in ScN's symmetry, and the atoms lie up to 0.20 Å from its sites. A learned potential took the relaxation's first steps, and DFT finished it."]}, "run_times": {"this_property": ["r²SCAN single point, 17 runs: from 1 s (2 atoms, 7×7×7 k-mesh, spin-polarised) to 24 s (2 atoms, 4,800 k-points) on 4 vCPUs, summing to 2.1 min.", "r²SCAN single point, 5 runs (spin-polarised): from 14 s (8 atoms, 1,024 k-points, light settings) to 67 min (64 atoms, 150 k-points) on 16 vCPUs, summing to 70 min.", "r²SCAN relaxation, 7 runs: from 2 s (2 atoms, 9×9×9 k-mesh, 4 steps) to 36 s (2 atoms, 23×23×23 k-mesh, spin-polarised, 5 steps) on 4 vCPUs, summing to 2.7 min.", "r²SCAN relaxation, 6 runs (spin-polarised): from 10 s (8 atoms, 600 k-points, 6 steps) to 86 min (64 atoms, 72 k-points, 7 steps) on 16 vCPUs (AMD EPYC), summing to 90 min.", "r²SCAN single point with band energies, 2 runs (2 atoms, 10×10×10 k-mesh): 1 s (bands at 12 k-points) and 2 s (bands at 177 k-points) on 4 vCPUs (Intel Xeon).", "r²SCAN single point with band energies (4 atoms, 6,912 k-points, bands at 499 k-points, spin-polarised): 19 s on 16 vCPUs (Intel Xeon).", "The learned potential PET-OMat, first guess at the structure, which DFT may not use (2 atoms): 7 s on 4 vCPUs (AMD EPYC).", "r²SCAN relaxation, with its SCF unconverged (2 atoms, 17×17×17 k-mesh, spin-polarised, 4 steps): 58 s on 4 vCPUs (AMD EPYC).", "r²SCAN relaxation, with its SCF unconverged (64 atoms, 72 k-points, spin-polarised): 42 min on 16 vCPUs (AMD EPYC).", "The learned potential PET-OMat, relaxations of the shaken end members, with the choice of their supercell (64 atoms): 34 s on 4 vCPUs (AMD EPYC).", "icet and the learned potential PET-OMat, search for a special quasirandom structure, and its relaxation to start DFT from (64 atoms): 24 s on 4 vCPUs (AMD EPYC).", "r²SCAN relaxation, unconverged (64 atoms, 72 k-points, spin-polarised, 6 steps): 4.3 h on 32 vCPUs (Intel Xeon).", "Together these used 192 vCPU-hours.", "Its runs, timed or not, include those on its pure end members."]}}